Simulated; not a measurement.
{"formula": "VWO4", "space_group": "Cmmm", "property": "surface energy and work function", "of": {"face": "(1 1 0)", "termination": "half a plane of V, with O at 0.99 Å beneath it as cut"}, "method": {"name": "r²SCAN on a slab", "program": "dft", "known_error": "In our r²SCAN tests on four faces of Fe and Ni, work functions were 0.25 to 1.0 eV too low, and Fe's mean surface energy matched measurement; other magnets' are untested."}, "notes": ["The slab was started in the crystal's magnetic order, and no other was tried at the face.", "The surface stress is rough: in our test on one face of a metal, it went from 0.8 to 1.9 N/m with the mesh and the thickness.", "The moments are sizes, for each element's outermost atoms, however deep those lie. Each is within a sphere whose radius is about 0.4 of its atom's shortest bond, so a change in that bond at the face changes the value by that alone.", "The cut leaves half of one plane on each side, and a face that ends in a whole plane can have very different values.", "The cut breaks 22.2 V–O (1.99 Å) bonds per nm², for the two new faces together.", "In r²SCAN+U (U = 1 eV on V and 3 eV on W) the crystal has a gap of 0.27 eV. Here it's relaxed and cut without the U, which our slabs keep only for closed shells, or for magnets with a clear gap. The slab's d or f electrons may still have settled in other orbitals than the crystal's, which isn't checked directly.", "The slab's atoms weren't shaken in DFT, so any distortion that orders the orbitals at the face may have been missed. In our tests with a U on six faces whose ions have a choice of orbitals, shaking lowered two surface energies, by 12 and 23%.", "The slab is bare and stoichiometric. A learned potential (PET-OMat) chose its cut and starting positions, from which r²SCAN relaxed it. A reconstruction may have been missed, and no other thickness was tried.", "The values leave out spin–orbit coupling.", "The remaining notes are on the crystal's structure and ground state.", "Without a U, r²SCAN can turn an insulating oxide or halide with moments into a metal.", "r²SCAN can give a metal moments that are too large, or that the real one lacks, and can choose the wrong order."], "caution": "The crystal's structure or ground state is in some doubt; see the notes after the results.", "structure": {"cell": {"a": 6.582, "b": 6.794, "c": 2.857}, "sites": [["V", "2a", 0, 0, 0], ["W", "2c", 0.5, 0, 0.5], ["O", "4h", 0.2096, 0, 0.5], ["O", "4i", 0, 0.2936, 0]], "relaxed_in": "r²SCAN", "starting_structure": "a guess, made by putting other elements into another crystal's structure, and relaxing or resizing it with learned potentials", "slab": {"atoms": 36, "thickness_A": 14.2, "surface_cell": {"a": 4.73, "b": 5.71, "gamma": 90.0}}}, "values": {"surface_energy_J_per_m2": 1.64, "work_function_eV": 4.05, "tensile_surface_stress_averaged_over_directions_N_per_m": -2.6, "outer_atoms_move_out_from_slab_middle_A": {"V": -0.55}, "moment_within_spheres_of_topmost_atoms_μB": {"V": 1.22}, "their_moment_within_spheres_in_the_crystal_μB": {"V": 1.5}}, "ground_state": {"method": "r²SCAN", "program": "dft", "energy_above_hull_meV_per_atom": 38, "magnetic_order": "ferromagnetic", "kind_of_order_is_decided_in_this_method": false}, "notes_on_the_results": {"notes": ["Another cut of this face gives 1.32 J/m², as the mean of its two sides.", "The remaining notes are on the crystal's structure and ground state.", "The crystal lies 38 meV per atom above another structure of this formula, one from our own calculations in space group C2/m.", "The magnetic order is undecided, since the lowest states are too close to rank with confidence."]}, "run_times": {"this_property": ["The learned potential PET-OMat, first guess at the structure, which DFT may not use (6 atoms): 17 s on 4 vCPUs (AMD EPYC).", "The learned potential PET-OMat, screening and relaxations of candidate slabs, 3 runs (at most 96 atoms): from 39 s (1 face) to 3.5 min (13 faces) on 16 vCPUs, summing to 5.2 min.", "r²SCAN relaxation in a fixed cell, 4 runs (spin-polarised, cell with vacuum): from 36 s (18 atoms, 104 k-points, 6 steps) to 5.5 min (48 atoms, 42 k-points, 14 steps) on 16 vCPUs (AMD EPYC), summing to 9.5 min.", "r²SCAN single point, 8 runs (spin-polarised): from 19 s (6 atoms, 3,192 k-points) to 2.5 min (48 atoms, 80 k-points, cell with vacuum) on 16 vCPUs, summing to 7.2 min.", "Together these used 5.9 vCPU-hours.", "These runs were for 4 cuts of its faces together."]}}